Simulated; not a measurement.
{"formula": "Fe5Ga2Si", "space_group": "I4/mmm", "property": "magnetic ground state among collinear orders", "method": {"name": "r²SCAN", "program": "dft", "known_error": "On metals of V to Ni other than oxides and halides in our tests, it told rightly whether a magnet has a net moment or is an antiferromagnet in 82 of 96, made strong magnets' net moments 14% too large on average, and gave moments to 13 of 22 that have no magnetic order. Its competing phases and elements may have used one too. Put on one zero, their energies agreed within 0.13 meV per atom in nine of ten, but about one magnetic run in fifty ended in another state."}, "notes": ["The moments are spins alone, and a site's is that within a sphere whose radius is about 0.4 of its atom's shortest bond.", "A label such as Fe1 counts that element's sites, in the structure's order.", "r²SCAN puts the magnetic metals Cr, Fe and Co too low in energy beside many of their compounds, so one that has been made can seem unstable, most of all where that element is among its competing phases.", "r²SCAN can give a metal moments that are too large, or that the real one lacks, and can choose the wrong order."], "caution": "Some of these results are doubtful; see the notes after them.", "structure": {"cell": {"a": 3.634, "c": 14.821}, "sites": [["Fe", "2a", 0, 0, 0], ["Fe", "8g", 0, 0.5, 0.1213], ["Ga", "4e", 0, 0, 0.2464], ["Si", "2b", 0, 0, 0.5]], "relaxed_in": "r²SCAN", "starting_structure": "a calculated one from the Alexandria database"}, "values": {"magnetic_order": "antiferromagnetic", "kind_of_order_is_decided_in_this_method": true, "net_moment_μB_per_formula_unit": 0.0, "site_moments_μB": {"Fe1": [2.6, -2.6], "Fe2": [2.62, -2.62], "Si": [0.15, -0.15]}, "list_of_orders": [{"order": "the ground state's order (spins opposed in none of the Fe1–Fe2 pairs at 2.56 Å, none of the Fe2–Fe2 pairs at 2.57 Å and all at 3.83 Å)", "energy_meV_per_magnetic_atom": -36}, {"order": "parallel spins", "energy_meV_per_magnetic_atom": 0}, {"order": "spins opposed in half of the Fe1–Fe2 pairs at 2.56 Å, none of the Fe2–Fe2 pairs at 2.57 Å and all at 3.83 Å", "energy_meV_per_magnetic_atom": 18.1}, {"order": "spins opposed in all of the Fe1–Fe2 pairs at 2.56 Å, none of the Fe2–Fe2 pairs at 2.57 Å and all at 3.83 Å", "energy_meV_per_magnetic_atom": 124}]}, "ground_state": {"method": "r²SCAN", "program": "dft", "energy_above_hull_meV_per_atom": 46}, "notes_on_the_results": {"notes": ["By their coarse meshes of k-points, the list's energies can be several meV off.", "The crystal's relaxation moved far from the starting structure.", "Spins are parallel out to 3.63 Å, and opposed in all of the Fe2–Fe2 pairs at 3.81 Å and in none at 4.42 Å. The spins form (001) layers 1.8 to 3.8 Å apart, three up and three down.", "This is the lowest state found from 19 collinear starts. The list's distances and energies, per Fe, are from rougher runs with fewer k-points, on the structure relaxed from parallel spins. With the two compared states relaxed and with the full k-points, this state lies 37 meV per Fe below parallel spins. The list leaves out further states, from +111 up."]}}